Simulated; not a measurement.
{"formula": "Gd3BiO3", "space_group": "C2/m", "property": "vacancy", "of": {"defect": "Bi vacancy", "charge": 0}, "method": {"name": "r²SCAN supercell, relaxed in a fixed cell", "program": "dft", "known_error": "In 25 pure metals the vacancy's energy was 0.3 eV from the measured one on average and up to 1.1 eV off, and five vacancies other than O's in compounds with a gap were 0.2 to 1.1 eV too low; no alloy or metallic compound was checked, and of magnetic compounds only two oxides, whose O vacancies were 0.3 and 0.9 eV too high."}, "notes": ["It is in an antiferromagnetic supercell of 84 atoms that repeats every 11.9 Å.", "In the compound the chemical potential of Bi is at most its element's, and wherever it is lower, the vacancy costs less by as much.", "Only the neutral defect was calculated, though in a crystal with a gap a charged one may cost less.", "The values leave out spin–orbit coupling.", "The remaining notes are on the crystal's structure and ground state.", "r²SCAN can choose the wrong magnetic order, or give one to a crystal that really has none."], "caution": "The crystal's structure or ground state is in some doubt; see the notes after the results.", "structure": {"cell": {"a": 13.318, "b": 3.954, "c": 11.894, "beta": 118.65}, "sites": [["Gd", "4i", 0.1212, 0, 0.4404], ["Gd", "4i", 0.1292, 0, 0.9024], ["Gd", "4i", 0.3472, 0, 0.7953], ["Bi", "4i", 0.3797, 0, 0.3194], ["O", "4i", 0.0625, 0, 0.1957], ["O", "4i", 0.3105, 0, 0.5912], ["O", "4i", 0.3391, 0, 0.9874]], "relaxed_in": "r²SCAN", "starting_structure": "a calculated one from the Materials Project"}, "values": {"formation_energy_with_its_atom_put_in_its_element_eV": 3.08, "the_same_with_no_atom_moved_eV": 3.36, "element_as": "rhombohedral Bi (space group R-3m)", "change_of_net_moment_muB": 1.0}, "ground_state": {"method": "r²SCAN", "program": "dft", "energy_above_hull_meV_per_atom": 8, "magnetic_order": "antiferromagnetic"}, "notes_on_the_results": {"notes": ["Relaxing moves the nearest atoms: 8 Gd by between 0.08 Å inwards and 0.06 Å outwards; 6 O by 0.02 Å inwards on average.", "The crystal's gap in r²SCAN is 0.58 eV, and the vacancy leaves 1.0 electrons in it, about 0.3 eV above the valence band.", "A learned potential (PET-OMat) gave DFT its first guess, and found no other low minimum by pushing the atoms around this vacancy.", "The remaining notes are on the crystal's structure and ground state.", "The ground state's band edges weren't searched for again with spin–orbit coupling, so its gap with that may be too wide.", "At its size, the gap in r²SCAN is typically 20 to 40% too narrow, by our tests, and can be under half the real one."]}, "run_times": {"this_property": ["The learned potential PET-OMat, relaxations of a supercell with a vacancy (83 atoms, 1 defect position): 44 s on 16 vCPUs (AMD EPYC).", "r²SCAN relaxation in a fixed cell, 2 runs (8 k-points, spin-polarised): 7.0 min (84 atoms, 5 steps) and 7.7 min (83 atoms, 9 steps) on 16 vCPUs.", "r²SCAN single point, 3 runs (spin-polarised): from 16 s (28 atoms, 24 k-points) to 4.3 min (83 atoms, 8 k-points) on 16 vCPUs (AMD EPYC), summing to 5.3 min.", "r²SCAN single point (83 atoms, 36 k-points, spin-polarised): 6.0 min on 32 vCPUs (AMD EPYC).", "Together these used 8.8 vCPU-hours.", "Its runs, timed or not, include those on the perfect crystal, but not any shared ones behind its element's energy."]}}